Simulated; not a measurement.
{"formula": "LuRhF7", "space_group": "P2_1", "property": "relaxed structure and formation energy", "method": {"name": "r²SCAN", "program": "dft", "known_error": "On oxides and halides in our tests, it missed measured formation enthalpies by 0.07 eV per atom and volumes by 1% on average. Its competing phases and elements may have used any of our builds. Put on one zero, their energies agreed within 0.13 meV per atom in nine of ten, but about one magnetic run in fifty ended in another state."}, "notes": ["The hull is built from a list of measured and predicted phases of these elements, in the same method. Most of those were relaxed by a learned potential and then loosely by DFT, which in a few left the potential's cell as it was.", "In our tests the cohesive energies of 22 transition metals missed by 0.4 eV per atom on average, and a compound carries its elements' errors in proportion.", "A label such as F1 counts that element's sites, in the structure's order.", "The formation energy is relative to hcp Lu (ferromagnetic in r²SCAN, unlike the real metal; the moments lower that metal by about 25 meV per Lu atom), fcc Rh and F₂ molecules.", "Our list of phases has no other structure of this formula, so none was compared.", "The calculation leaves out spin–orbit coupling, which is strong on Rh, and can change or remove the moments, and with them the order and any gap.", "r²SCAN can choose the wrong magnetic order, or give one to a crystal that really has none."], "caution": "Some of these results are doubtful; see the notes after them.", "values": {"formation_energy_eV_per_atom": -2.883, "energy_above_hull_meV_per_atom": 0, "cohesive_energy_eV_per_atom": 4.65, "band_gap_eV": 0.47, "gap_is_direct": false, "least_direct_gap_eV": 0.52, "density_g_per_cm3": 5.58, "volume_Å3_per_atom": 13.58, "magnetic_order": "ferromagnetic", "kind_of_order_is_decided_in_this_method": false, "net_moment_μB_per_formula_unit": 1.0, "dimensions_of_bonding": 3, "is_polar": true, "nearest_neighbours_Å": {"Rh–F": 1.89, "Lu–F": 2.1}, "neighbours": {"Lu": "8 F at 2.10 to 2.38 Å", "Rh": "6 F at 1.89 to 1.96 Å [RhF₆ octahedron]", "F1, F3, F4, F5, F6 and F7": "1 Rh at 1.89 to 1.96 Å and 1 Lu at 2.20 to 2.38 Å", "F2": "2 Lu at 2.10 and 2.15 Å (161° apart)"}, "shortest_distances_of_other_pairs_Å": {"Lu–Rh": 3.96}, "lowest_mixture_of_other_formulas": [{"formula": "RhF4", "space_group": "Fdd2", "share_of_atoms": 0.556, "formation_energy_eV_per_atom": -1.646, "structure_is_by_analogy": true}, {"formula": "LuF3", "space_group": "Pnma", "share_of_atoms": 0.444, "formation_energy_eV_per_atom": -4.392, "structure_is_by_analogy": true}], "energy_above_that_mixture_meV_per_atom": -17}, "structure": {"cell": {"a": 5.711, "b": 5.474, "c": 7.99, "beta": 101.89}, "sites": [["Lu", "2a", 0.1565, 0, 0.1885], ["Rh", "2a", 0.3125, 0.9929, 0.7244], ["F", "2a", 0.0295, 0.1817, 0.7084], ["F", "2a", 0.0396, 0.2985, 0.0175], ["F", "2a", 0.1261, 0.6909, 0.7115], ["F", "2a", 0.26, 0.9952, 0.4827], ["F", "2a", 0.3768, 0.9956, 0.9667], ["F", "2a", 0.4092, 0.3031, 0.2715], ["F", "2a", 0.4865, 0.7835, 0.2657]], "relaxed_in": "r²SCAN", "before_relaxation": {"source": "a guess, made by putting other elements into another crystal's structure, and relaxing or resizing it with learned potentials", "space_group": "P2_1", "cell": {"a": 5.772, "b": 5.492, "c": 7.906, "beta": 102.55}, "sites": [["Lu", "2a", 0.1597, 0, 0.1855], ["Rh", "2a", 0.3099, 0.9874, 0.7247], ["F", "2a", 0.0366, 0.1906, 0.7146], ["F", "2a", 0.0508, 0.3138, 0.0255], ["F", "2a", 0.1196, 0.6978, 0.7135], ["F", "2a", 0.2517, 0.994, 0.4779], ["F", "2a", 0.3775, 0.9844, 0.973], ["F", "2a", 0.4261, 0.2797, 0.2771], ["F", "2a", 0.4788, 0.7614, 0.2659]]}}, "notes_on_the_results": {"notes": ["DFT reaches this structure both by itself and after a learned potential has taken the relaxation's first steps. No distortion of lower symmetry was looked for, except any that an order of spins or orbitals brings, so the crystal may be unstable against one.", "Through its 8 F, Lu shares corners with 2 Lu and 6 Rh. Through its 6 F, Rh shares corners with 6 Lu.", "The magnetic order is undecided, since the lowest states are too close to rank with confidence.", "The gap depends on the order: in r²SCAN and on the same k-points, another state, with opposed spins and no net moment, has a gap that is 0.09 eV wider.", "The band gap is indirect, from the zone-boundary point k = (0, 0, 0.5) to the zone-boundary point k = (0.5, 0, −0.5). Both edges of the gap belong to the minority spin. The least direct gap within one spin lies at the zone-boundary point k = (0.5, 0, 0). Here k is in the reciprocal axes of the conventional cell.", "Without a U, the gap in r²SCAN of a compound with moments on an open d shell can be several times too narrow."]}, "run_times": {"relaxation_and_ground_state": ["The learned potential PET-MAD, first guess at the structure, which DFT may not use (18 atoms): 17 s on 4 vCPUs (AMD EPYC).", "r²SCAN single point, 5 runs (18 atoms): from 15 s (60 k-points, light settings) to 41 s (36 k-points, spin-polarised) on 4 vCPUs, summing to 2.4 min.", "r²SCAN single point, 16 runs (spin-polarised): from 11 s (18 atoms, 64 k-points, light settings) to 49 s (18 atoms, 192 k-points) on 16 vCPUs, summing to 6.5 min.", "r²SCAN relaxation, 2 runs (18 atoms, spin-polarised): 14 s (36 k-points, 6 steps) and 1.8 min (72 k-points, 8 steps) on 16 vCPUs.", "r²SCAN single point with band energies, 2 runs (18 atoms, 200 k-points, spin-polarised): 28 s (bands at 50 k-points) and 69 s (bands at 182 k-points) on 16 vCPUs.", "Together these used 2.9 vCPU-hours."]}}